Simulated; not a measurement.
{"formula": "KEuGeS4", "space_group": "P2_1", "property": "relaxed structure and ground state", "method": {"name": "LAK", "program": "VASP 6.6.1", "in_general": "The crystal is relaxed with density functional theory in VASP, a plane-wave PAW code, using LAK, a meta-GGA functional, with spin. DFT starts from a learned potential's guess (PET-MAD or PET-OMat) where that lies near the starting structure, and from the starting structure too where the guess goes far. A few collinear magnetic orders are tried wherever a moment survives, and the relaxation keeps the starting symmetry unless such an order lowers it. All this is at 0 K, for perfectly ordered crystals, without zero-point energy, spin–orbit coupling, a Hubbard U or long-range dispersion forces. VASP gives the energies, forces and stresses, and our own optimiser moves the atoms and the cell, with the stress corrected for the finite cutoff.", "caveats": ["The ground state's runs didn't search the filling of the open d or f shell, so a state of lower energy, perhaps with a gap, may have been missed."]}, "caution": "Some of these results are doubtful; see the notes after them.", "values": {"volume_Å3_per_atom": 26.89, "density_g_per_cm3": 3.46, "formation_energy_eV_per_atom": -1.28, "band_gap_eV": 0.0, "magnetic_order": "ferromagnetic", "net_spin_moment_μB_per_formula_unit": 6.0, "largest_atomic_spin_moment_μB": 6.39}, "structure": {"cell": {"a": 6.756, "b": 6.84, "c": 8.523, "beta": 107.06}, "sites": [["K", "2a", 0.2333, 0, 0.4358], ["Eu", "2a", 0.2666, 0.977, 0.942], ["Ge", "2a", 0.2775, 0.5256, 0.1835], ["S", "2a", 0.0732, 0.5829, 0.9303], ["S", "2a", 0.0782, 0.533, 0.3466], ["S", "2a", 0.4808, 0.2574, 0.7694], ["S", "2a", 0.4688, 0.2561, 0.2099]], "relaxed_in": "LAK", "starting_structure": "a measured one from the Crystallography Open Database", "before_relaxation": {"space_group": "P2_1", "cell": {"a": 6.51, "b": 6.649, "c": 8.603, "beta": 107.8}, "sites": [["K", "2a", 0.2329, 0, 0.4361], ["Eu", "2a", 0.2698, 0.9822, 0.9475], ["Ge", "2a", 0.2792, 0.5165, 0.1792], ["S", "2a", 0.0729, 0.5746, 0.927], ["S", "2a", 0.0792, 0.5187, 0.3411], ["S", "2a", 0.4741, 0.2554, 0.7753], ["S", "2a", 0.4843, 0.2459, 0.2084]]}}, "measured": ["Measured at 167 K: a = 6.510 Å, b = 6.649 Å, c = 8.603 Å and β = 107.80° (Evenson and Dorhout, Inorganic Chemistry, 2001; COD 4319635). The relaxed volume is 6.2% larger. In the measured cell, the relaxed fractional coordinates put every atom within 0.11 Å of its measured place."], "notes_on_the_results": {"notes": ["Relaxed KEuGeS₄: space group P2_1, 14 atoms in the primitive cell, 26.89 Å³ per atom, 3.46 g/cm³", "Neighbours: K has 8 S at 3.20 to 3.81 Å [1 more S at 4.48 Å]. Eu has 7 S at 2.87 to 3.03 Å. Ge has 4 S (1 at 2.20, 1 at 2.22 and 2 at 2.23 Å) [GeS₄ tetrahedron, angles 101 to 115°]. S1 has 1 Ge at 2.23 Å, 2 Eu at 2.91 and 2.98 Å and 1 K at 3.25 Å. S2 has 1 Ge at 2.20 Å, 1 Eu at 2.87 Å and 3 K (1 at 3.20, 1 at 3.38 and 1 at 3.81 Å). S3 and S4 have 1 Ge at 2.22 to 2.23 Å, 2 Eu at 2.92 to 3.03 Å and 2 K at 3.33 to 3.52 Å. The shortest Eu–Ge distance is 3.53 Å and K–Ge 3.90 Å.", "Formation energy: −1.280 eV per atom, from bcc K (space group Im-3m), hcp Eu (space group P6_3/mmc, ferromagnetic in LAK; LAK puts this form 55 meV per atom lower than bcc Eu), Ge (space group Fd-3m) and orthorhombic S₈ (space group Fddd).", "A moment of about 6 μB marks Eu as trivalent, or nearly so. The real trivalent ion has no moment in its ground state, since its orbital moment, which is left out here, cancels its spin. Functionals also tend to put its one empty majority-spin 4f level too low, which can make a gap far too narrow.", "Magnetism: undecided, since the lowest states are too close to rank with confidence. One has opposed spins and no net moment, and the results here are for another, which is ferromagnetic, with a net moment of 6.00 μB per formula unit (μ₀M = 0.371 T). The moments within atomic spheres, whose radii are about 0.4 of each atom's shortest bond and so grow with it, are Eu 6.39, S1 −0.09, S2 −0.07, S3 −0.08, S4 −0.08 μB.", "No state is clearly lower than this one, of those found from ten collinear starts. On the structure relaxed from parallel spins, rougher runs with fewer k-points give the states these energies in meV per Eu, by the share of Eu–Eu pairs that are opposed: parallel, 0; none at 4.56 Å, none at 5.27 Å, none at 6.76 Å and all at 8.09 Å, +0.3; half at 4.56 Å, half at 5.27 Å, none at 6.76 Å and half at 8.09 Å, +2.7; half at 4.56 Å, half at 5.27 Å, all at 6.76 Å and half at 8.09 Å, +4.3; all at 4.56 Å, none at 5.27 Å, all at 6.76 Å and none at 8.09 Å, +6.8. With each relaxed and with the full k-points, the best other state lies 0.2 meV per Eu lower. That is within these runs' error, and here parallel spins are shown. The list leaves out further states, from +4.7 up.", "Band gap (LAK): none, or under 0.05 eV, as the valence and conduction bands touch or nearly do. They are at most 0.01 eV apart, and the search goes no further. The density of states at the Fermi level, averaged over about 0.1 eV, is 0.21 per eV per atom. Its spin polarisation is 98%, in favour of the majority spin. It is a half-metal: the minority spin has a gap of 3.46 eV, with the Fermi level 0.12 eV above the gap's lower edge. But LAK puts europium's filled 4f states too high, which often closes a gap, and makes what is said of the two spins unreliable. The electrons here nearly fill whole bands, so the real crystal may well be a semiconductor."], "on_the_method": {"caveats": ["A moment of about 6 μB marks Eu as trivalent, or nearly so. The real trivalent ion has no moment in its ground state, since its orbital moment, which is left out here, cancels its spin. Functionals also tend to put its one empty majority-spin 4f level too low, which can make a gap far too narrow.", "The density of states at the Fermi level, averaged over about 0.1 eV, is 0.21 per eV per atom. Its spin polarisation is 98%, in favour of the majority spin. It is a half-metal: the minority spin has a gap of 3.46 eV, with the Fermi level 0.12 eV above the gap's lower edge. But LAK puts europium's filled 4f states too high, which often closes a gap, and makes what is said of the two spins unreliable."]}}, "run_times": {"this_calculation": ["VASP, LAK single point (14 atoms, 18 k-points, spin-polarised, light settings): 7.3 min on 4 vCPUs (Intel Xeon).", "VASP, LAK single point, 17 runs (spin-polarised): from 6.5 min (14 atoms, 72 k-points, light settings) to 54 min (28 atoms, 60 k-points) on 16 vCPUs, summing to 7.0 h.", "The learned potential PET-OMat, finite-difference Hessian to precondition DFT's relaxation, 2 runs: 9 s (28 atoms) and 10 s (14 atoms) on 4 vCPUs (AMD EPYC).", "VASP, LAK relaxation (14 atoms, 60 k-points, spin-polarised, 14 steps): 73 min on 16 vCPUs (Intel Xeon).", "VASP, LAK relaxation (28 atoms, 32 k-points, spin-polarised, 8 steps): 2.4 h on 32 vCPUs (AMD EPYC).", "VASP, LAK single point with band energies (14 atoms, 120 k-points, bands at 176 k-points, spin-polarised): 88 min on 16 vCPUs (AMD EPYC).", "Together these used 233 vCPU-hours."]}}